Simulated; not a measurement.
{"formula": "Ca3PdCu8", "space_group": "R3m", "property": "plasma frequency and Fermi velocity", "method": {"name": "r²SCAN", "program": "The DFT code and BoltzTraP2 26.3.1", "known_error": "In our tests on 28 metals, its plasma frequencies missed the measured ones by 13% in the median and were mostly too high, most of all in the magnets Fe and FeSn, at 1.7 and 2.6 times the measured."}, "notes": ["BoltzTraP2 interpolated the bands from 826 irreducible k-points. The sums over the Fermi surface are at 300 K, without spin–orbit coupling. The plasma frequency is Drude's, unscreened. All electrons are taken to have one mean free path λ, which isn't calculated. Correlations that make electrons heavier are left out."], "structure": {"cell": {"a": 5.096, "c": 25.117}, "sites": [["Ca", "3a", 0, 0, 0], ["Ca", "3a", 0, 0, 0.13], ["Ca", "3a", 0, 0, 0.5176], ["Pd", "3a", 0, 0, 0.6375], ["Cu", "3a", 0, 0, 0.3188], ["Cu", "3a", 0, 0, 0.8189], ["Cu", "9b", 0.1679, 0.8321, 0.4004], ["Cu", "9b", 0.1688, 0.8312, 0.9041]], "relaxed_in": "r²SCAN", "starting_structure": "a calculated one from the Alexandria database"}, "values": {"plasma_frequency_eV": 4.08, "rms_fermi_velocity_1e5_m_per_s": 5.01, "resistivity_times_mean_free_path_1e-16_ohm_m2": 16.7, "lowest_plasma_frequency_eV": 3.84, "highest_plasma_frequency_eV": 4.2, "resistivity_times_mean_free_path_along_best_axis_1e-16_ohm_m2": 15.1, "resistivity_times_mean_free_path_along_worst_axis_1e-16_ohm_m2": 21.1}, "ground_state": {"method": "r²SCAN", "program": "dft", "energy_above_hull_meV_per_atom": 89, "magnetic_order": "none"}, "notes_on_the_results": {"notes": ["The plasma frequency is 4.20 eV in the ab plane and 3.84 along c, with a root mean square of 4.08. On their own k-mesh, these sums have 0.40 states per eV and atom at the Fermi level.", "The resistivity times λ is 15.1 × 10⁻¹⁶ Ω m² in the ab plane and 21.1 along c, with a harmonic mean of 16.7."]}, "run_times": {"this_property": ["r²SCAN single point with band energies (12 atoms, 256 k-points, bands at 58 k-points): 48 s on 4 vCPUs (Intel Xeon).", "r²SCAN single point with band energies, 7 runs (12 atoms, 256 k-points): from 21 s (bands at 132 k-points) to 57 s (bands at 320 k-points) on 16 vCPUs, summing to 4.3 min.", "BoltzTraP2, band interpolation and Boltzmann transport, 4 runs (12 atoms, 7 bands): from 5 s (132 irreducible k-points) to 9 s (826 irreducible k-points) on 4 vCPUs (AMD EPYC), summing to 27 s.", "Together these used 74 vCPU-minutes."]}}